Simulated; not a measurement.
{"formula": "Sc2Si2O7", "space_group": "Fd-3m", "property": "point defect", "of": {"defect": "Si on Sc's site"}, "method": {"name": "DD-RSH-CAM supercell at one k-point, with the atoms held where r²SCAN left them after a search in PBEsol, and corrected for its size", "program": "VASP 6.6.1, with our DFT code for the band gap and the permittivities, and pydefect 0.10.1 for the correction", "known_error": "This sort of defect wasn't checked systematically, but donors' levels deeper than 0.1 eV were 0.4 eV from measured ones on average, and anion vacancies' 0.2 eV."}, "notes": ["Charges from +1 to −1 were calculated, in a supercell of 88 atoms whose images lie 9.3 Å apart. There, at one mean-value k-point, away from Γ, VASP relaxed twelve defect structures with PBEsol, and then, with r²SCAN, the best at each charge that the defect held. A relaxation stops, often at its first step in the second functional, once it is predicted to gain under 4 meV more in the first or 8 meV in the second, and that gain is counted. One that runs out of steps may have up to 50 meV left. The size correction (after Kumagai and Oba) uses a static permittivity of 23.", "Only the nearest neighbours are listed, so longer bonds may be left out.", "The remaining notes are on the crystal's structure and ground state.", "The measured crystal that matches it was made under high pressure, and may be only metastable at normal pressure.", "A real form can lie above another if it is made at high pressure or temperature. DFT can also misrank two forms, as r²SCAN puts rutile above anatase, and hcp Co above bcc.", "The gap in r²SCAN is typically 20 to 30% too narrow, by our tests."], "caution": "Some of these results are doubtful; see the notes after them.", "structure": {"origin_choice": 2, "cell": {"a": 9.286}, "sites": [["Sc", "16c", 0, 0, 0], ["Si", "16d", 0.5, 0.5, 0.5], ["O", "8a", 0.125, 0.125, 0.125], ["O", "48f", 0.4261, 0.125, 0.125]], "relaxed_in": "r²SCAN", "starting_structure": "a measured one from the Crystallography Open Database"}, "values": {"host_band_gap_eV": 7.25, "stable_charges": [1, 0, -1], "transition_levels": [{"charges": "+1/0", "above_valence_band_eV": 5.51, "below_conduction_band_eV": 1.74}, {"charges": "0/-1", "above_valence_band_eV": 6.36, "below_conduction_band_eV": 0.89}]}, "ground_state": {"method": "r²SCAN", "program": "our DFT code", "energy_above_hull_meV_per_atom": 68, "magnetic_order": "none"}, "notes_on_the_results": {"notes": ["VASP then ran DD-RSH-CAM on three of the defect's structures and on the perfect cell, with the atoms held. Those are the states that were stable in r²SCAN or might become so, and the hybrid hasn't tested any other charge. The valence-band top is the perfect cell's highest level, moved by r²SCAN's step from its k-point to the true top, and the gap of 7.2 eV is DD-RSH-CAM's by our DFT code. DD-RSH-CAM's share of exact exchange falls from 100% at short range to 24% at long range, which is the inverse of the crystal's electronic permittivity, and is half way between at 0.3 Å.", "As the Fermi level rises through the gap, the defect's charge goes from +1 to 0, then −1. (+1/0) lies 5.51 eV above the valence-band top and 1.74 eV below the conduction-band bottom. (0/−1) lies 6.36 eV above the valence-band top and 0.89 eV below the conduction-band bottom.", "Counting from the valence-band top, the study from r²SCAN's energies, in HSE06's gap of 5.7 eV, has (+1/0) at 4.30 eV; (0/−1) at 5.40 eV. That puts (+1/0) 1.37 eV and (0/−1) 0.28 eV below HSE06's conduction-band bottom.", "At a charge of +1, it has 5 O at 1.69 to 1.86 Å, where Sc had 8 O at 2.01 to 2.32 Å (of which 3 O are now 2.91 to 3.20 Å away), and lies 0.7 Å off the site. At a charge of 0, with one unpaired electron and 89% of the atoms' spin on three Sc, it has 5 O at 1.66 to 1.88 Å, where Sc had 8 O at 2.01 to 2.32 Å (of which 3 O are now 2.89 to 3.18 Å away), and lies 0.7 Å off the site. At a charge of −1, it has 5 O at 1.83 to 2.45 Å, where Sc had 8 O at 2.01 to 2.32 Å (of which 3 O are now 2.53 to 2.90 Å away), and lies 0.5 Å off the site.", "At a charge of −1, DD-RSH-CAM leaves a force of 1.4 eV/Å, net of any in the perfect cell, on an atom, so that state might gain up to some tenths of an eV by relaxing.", "In the study in r²SCAN, the last electron at a charge of −1 is bound hardly more deeply, if at all, than one that traps itself in the perfect crystal, which gains 0.60 eV with its self-interaction avoided. So it may belong or pass to the host, and that charge may not be stable. In our tests on nine oxides of Zn, Cd or main-group metals, DD-RSH-CAM's gap was always wider than the measured one, by 0.7 eV on average. So this gap may be too wide, and levels may lie nearer one edge or both than is given.", "The remaining notes are on the crystal's structure and ground state.", "The crystal lies 68 meV per atom above another structure of this formula, a measured one (COD 1528085) in space group C2/m."]}, "run_times": {"this_property": ["Our DFT code, r²SCAN DFPT permittivity and Born charges with their ground state (22 atoms, 4×4×4 k-mesh, further k-points of its own for the field's response): 9 s on 16 vCPUs (AMD EPYC).", "Our DFT code, RPA@r²SCAN dielectric matrix at one q-point with its ground state (22 atoms, 4 k-points, 835 empty bands, 150 eV screening cutoff): 15 s on 16 vCPUs (AMD EPYC).", "Our DFT code, DD-RSH-CAM single point (22 atoms, 3×3×3 k-mesh): 8 s on 16 vCPUs (Intel Xeon 6975P-C).", "Our DFT code, DD-RSH-CAM's screened stand-in single point with band energies (22 atoms, 3×3×3 k-mesh, bands at 3 k-points): 40 s on 16 vCPUs (AMD EPYC).", "Our DFT code, r²SCAN single point (22 atoms, 4×4×4 k-mesh): 7 s on 4 vCPUs (AMD EPYC).", "Our DFT code, HSE06 single point with band energies (22 atoms, 3×3×3 k-mesh, bands at 3 k-points): 28 s on 16 vCPUs (AMD EPYC).", "Our DFT code, r²SCAN single point with band energies (22 atoms, 5×5×5 k-mesh, bands at 4 k-points): 4 s on 4 vCPUs (Intel Xeon 6975P-C).", "Our DFT code, r²SCAN DFPT Γ-point phonons, permittivity and Born charges with their ground state (22 atoms, 4×4×4 k-mesh, further k-points of its own for the field's response): 33 s on 16 vCPUs (AMD EPYC).", "pydefect, finite-size charge corrections, 12 runs: 2 to 3 s each on 4 vCPUs (AMD EPYC), summing to 27 s.", "Its runs, timed or not, include those on the perfect crystal, and the semilocal search for the defect's structures."]}}